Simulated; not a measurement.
{"material": "amorphous Al₀.₆Ta₀.₄O₁.₉ on Ge", "family": "amorphous insulators on silicon, germanium and other cubic channels", "design": {"channel": "Ge", "host": "Al", "guest": "Ta", "share": 0.4, "nitrogen": 0}, "what": "one periodic stack of amorphous Al₀.₆Ta₀.₄O₁.₉ and Ge(001), with two interfaces", "formula": "Al29Ta19Ge88O107", "method": "A stack is periodic, with two abrupt interfaces on Ge(001), and has no native oxide, interlayer, hydrogen or fixed charge. The insulator has just enough extra anions to take the electrons of the faces' cut bonds. The insulator was melted and quenched between the faces by the learned potential PET-MAD, with every mass set to 25 u, under restraints that keep the channel whole, its back bonds free of anions, the anions apart and the film unpolarised. Then r²SCAN relaxed it for up to about eight steps at one k-point, with the channel's inner planes held, and lined up the two sides by the potentials at their atoms. The insulator's edges are medians over 6 cells of the glass alone, which PET-MAD quenched and r²SCAN relaxed. They are from PBE0 with 1/ε∞ of exact exchange, in one snapshot of PET-MAD's zero-point and 300 K vibrations. The channel's edges are HSE06's at r²SCAN's lattice, with the valence edge raised as spin–orbit coupling raises r²SCAN's. The code is our DFT code, but for the channel's lattice and spin–orbit shift and the glass's ε∞, which are VASP's.", "check_against_measurements": {"summary": "This method failed its check, against internal photoemission from one group on 12 channels and photoemission from seven groups on silicon. Between channels, a change in the insulator's conduction edge over the channel's valence edge was 0.68 eV off (root mean square), where 0.5 was allowed and predicting no change gives 0.70. A change of insulator was 0.69 eV off for electrons, against 0.64, and 0.87 for holes, against 0.92. Without silica, both were about twice as far off as predicting no change. Against internal photoemission, the conduction edges of insulators other than silica lay 0.5 eV too low on silicon, on average, and 0.5 eV too high on germanium. Barriers for holes were 0.7 eV too high on average, and Al₂O₃'s and HfO₂'s on silicon 0.9 to 2.3 eV too high. Nine of the alloy channels weren't compared, SiGe among them. The channel's gap, which the barrier for electrons subtracts, is unchecked, as are the density, the permittivity and the bonds.", "properties": {}}, "caveats": ["The potential feels no long-range field, and it sets where the ions near the interface end up, and so the interface's dipole. Melting eight pairs again in r²SCAN moved their mean barriers by up to 0.7 eV, and the standard errors leave that out.", "A stack has a gap if r²SCAN gives it over 0.3 eV at its one k-point. The others are averaged in, and the mean is unsound if they are the majority.", "By our own rule, a cell is partly crystallised if its cations' strongest Bragg peak is over half a perfect crystal's. Glassy ones have 0.15 to 0.4 of it, and some lie between.", "The hybrid's gaps of these glasses can miss those of real films by about 2 eV either way. Silica's is 9.9 eV against a measured 8.9 (Afanas'ev and Stesmans, 2000)."], "against_photoemission": "This very pair wasn't compared. In the check's Al₂O₃ on Ge, the insulator's conduction edge over the channel's valence edge is 0.58 eV above one group's measured value, and the barrier for holes is 0.48 eV above what follows from that group's gap of the insulator. This design may miss by another amount.", "this_stack": {"electron_barrier_ev": 2.789, "hole_barrier_ev": 3.08, "r2scan_gap_at_one_k_point_ev": 0.795}, "mean_of_all_stacks": {"electron_barrier_ev": 2.31, "hole_barrier_ev": 3.56, "percent_with_a_gap": 100.0}, "partly_crystallised": false, "strongest_bragg_peak_of_the_cations": 0.172, "mean_atom_of_the_channel_faces": {"bonds_to_insulator_anions": 2.062, "bonds_to_insulator_cations": 0.0, "bonds_along_the_face": 0.0, "share_with_under_four_bonds": 0.0}, "largest_force_left_ev_angstrom": 0.117, "quench_ps": 13.8, "structure_from_learned_potential": {"lattice_angstrom": [[11.361, 0.0, 0.0], [0.0, 11.361, 0.0], [0.0, 0.0, 34.025]], "sites_fractional": [["Ge", 0.9959, 0.0424, 0.423], ["Ge", 0.2158, 0.2398, 0.4189], ["Ge", 0.9949, 0.5023, 0.4196], ["Ge", 0.258, 0.7875, 0.4258], ["Ge", 0.4728, 0.9927, 0.4173], ["Ge", 0.7849, 0.297, 0.4165], ["Ge", 0.5067, 0.5405, 0.4109], ["Ge", 0.7403, 0.7349, 0.4163], ["Ge", 0.1201, 0.3829, 0.3758], ["Ge", 0.3624, 0.1321, 0.3771], ["Ge", 0.1109, 0.8898, 0.3828], ["Ge", 0.3592, 0.6502, 0.3752], ["Ge", 0.6237, 0.3852, 0.3773], ["Ge", 0.876, 0.1438, 0.3745], ["Ge", 0.6248, 0.8835, 0.3787], ["Ge", 0.8755, 0.6243, 0.3746], ["Ge", 0.0045, 0.2568, 0.3326], ["Ge", 0.2444, 0.999, 0.336], ["Ge", 0.0023, 0.7555, 0.3367], ["Ge", 0.251, 0.5038, 0.3353], ["Ge", 0.499, 0.2519, 0.3365], ["Ge", 0.752, 0.0055, 0.3361], ["Ge", 0.5027, 0.7585, 0.3345], ["Ge", 0.7502, 0.501, 0.3334], ["Ge", 0.125, 0.125, 0.2922], ["Ge", 0.375, 0.375, 0.2922], ["Ge", 0.125, 0.625, 0.2922], ["Ge", 0.375, 0.875, 0.2922], ["Ge", 0.625, 0.125, 0.2922], ["Ge", 0.875, 0.375, 0.2922], ["Ge", 0.625, 0.625, 0.2922], ["Ge", 0.875, 0.875, 0.2922], ["Ge", 0.0, 0.0, 0.2504], ["Ge", 0.25, 0.25, 0.2504], ["Ge", 0.0, 0.5, 0.2504], ["Ge", 0.25, 0.75, 0.2504], ["Ge", 0.5, 0.0, 0.2504], ["Ge", 0.75, 0.25, 0.2504], ["Ge", 0.5, 0.5, 0.2504], ["Ge", 0.75, 0.75, 0.2504], ["Ge", 0.125, 0.375, 0.2087], ["Ge", 0.375, 0.125, 0.2087], ["Ge", 0.125, 0.875, 0.2087], ["Ge", 0.375, 0.625, 0.2087], ["Ge", 0.625, 0.375, 0.2087], ["Ge", 0.875, 0.125, 0.2087], ["Ge", 0.625, 0.875, 0.2087], ["Ge", 0.875, 0.625, 0.2087], ["Ge", 0.0, 0.25, 0.1669], ["Ge", 0.25, 0.0, 0.1669], ["Ge", 0.0, 0.75, 0.1669], ["Ge", 0.25, 0.5, 0.1669], ["Ge", 0.5, 0.25, 0.1669], ["Ge", 0.75, 0.0, 0.1669], ["Ge", 0.5, 0.75, 0.1669], ["Ge", 0.75, 0.5, 0.1669], ["Ge", 0.125, 0.125, 0.1252], ["Ge", 0.375, 0.375, 0.1252], ["Ge", 0.125, 0.625, 0.1252], ["Ge", 0.375, 0.875, 0.1252], ["Ge", 0.625, 0.125, 0.1252], ["Ge", 0.875, 0.375, 0.1252], ["Ge", 0.625, 0.625, 0.1252], ["Ge", 0.875, 0.875, 0.1252], ["Ge", 0.0042, 0.994, 0.0845], ["Ge", 0.249, 0.2569, 0.0809], ["Ge", 0.0058, 0.498, 0.0809], ["Ge", 0.2528, 0.743, 0.0843], ["Ge", 0.5027, 0.0, 0.085], ["Ge", 0.7566, 0.2491, 0.0814], ["Ge", 0.5062, 0.4961, 0.0832], ["Ge", 0.7479, 0.7529, 0.0835], ["Ge", 0.1403, 0.3903, 0.0337], ["Ge", 0.3819, 0.1258, 0.0447], ["Ge", 0.1236, 0.8625, 0.0444], ["Ge", 0.3883, 0.6305, 0.0435], ["Ge", 0.6356, 0.3822, 0.0398], ["Ge", 0.892, 0.1207, 0.042], ["Ge", 0.6263, 0.883, 0.0418], ["Ge", 0.8792, 0.6323, 0.0439], ["Ge", 0.0202, 0.2421, 0.9977], ["Ge", 0.2626, 0.982, 0.0104], ["Ge", 0.9788, 0.769, 0.9985], ["Ge", 0.2877, 0.5247, 0.9913], ["Ge", 0.5237, 0.2314, 0.0028], ["Ge", 0.7586, 0.0013, 0.0019], ["Ge", 0.4824, 0.7773, 0.0001], ["Ge", 0.7378, 0.542, 0.0011], ["O", 0.0615, 0.9366, 0.7713], ["O", 0.3781, 0.8121, 0.5835], ["O", 0.0559, 0.3718, 0.7458], ["Al", 0.9975, 0.4361, 0.7877], ["O", 0.503, 0.2307, 0.9509], ["O", 0.8884, 0.868, 0.8712], ["Al", 0.5097, 0.8344, 0.556], ["Ta", 0.4987, 0.4077, 0.9204], ["Al", 0.5838, 0.6284, 0.7026], ["Al", 0.6673, 0.7285, 0.625], ["Al", 0.8397, 0.7314, 0.5059], ["O", 0.6926, 0.5826, 0.6144], ["O", 0.6152, 0.9275, 0.7378], ["O", 0.4789, 0.9889, 0.5572], ["O", 0.1612, 0.43, 0.8924], ["Al", 0.4462, 0.2839, 0.581], ["O", 0.3138, 0.2935, 0.615], ["O", 0.2446, 0.5129, 0.7384], ["O", 0.7295, 0.7649, 0.9214], ["Al", 0.791, 0.8895, 0.5834], ["O", 0.3477, 0.4583, 0.8366], ["O", 0.2864, 0.0403, 0.6267], ["O", 0.3141, 0.5649, 0.6283], ["O", 0.6413, 0.126, 0.9922], ["Al", 0.7603, 0.9984, 0.6491], ["O", 0.159, 0.2663, 0.6752], ["Al", 0.4404, 0.0559, 0.8042], ["O", 0.772, 0.8428, 0.6365], ["O", 0.4429, 0.5352, 0.4585], ["Ta", 0.5976, 0.1897, 0.4877], ["O", 0.5528, 0.7274, 0.6617], ["O", 0.4709, 0.3363, 0.7852], ["Al", 0.894, 0.1935, 0.7016], ["O", 0.6263, 0.6383, 0.9841], ["O", 0.35, 0.874, 0.9839], ["O", 0.8254, 0.9708, 0.7948], ["O", 0.2379, 0.5084, 0.509], ["O", 0.905, 0.1551, 0.7506], ["O", 0.5032, 0.7556, 0.5119], ["O", 0.735, 0.2328, 0.4608], ["O", 0.9483, 0.9246, 0.5936], ["O", 0.5336, 0.5641, 0.9063], ["Ta", 0.2144, 0.5296, 0.8539], ["O", 0.745, 0.2196, 0.9129], ["O", 0.3841, 0.311, 0.8926], ["Al", 0.6416, 0.1233, 0.9384], ["O", 0.5226, 0.0664, 0.46], ["Al", 0.5154, 0.0232, 0.7102], ["O", 0.8813, 0.5301, 0.7734], ["O", 0.8209, 0.773, 0.4567], ["O", 0.9804, 0.6812, 0.518], ["Al", 0.5666, 0.18, 0.6525], ["O", 0.274, 0.3205, 0.458], ["O", 0.3554, 0.3041, 0.539], ["Al", 0.3335, 0.9678, 0.5805], ["O", 0.6281, 0.0462, 0.6711], ["O", 0.4943, 0.5021, 0.5274], ["Ta", 0.1394, 0.0666, 0.9254], ["O", 0.864, 0.8769, 0.9908], ["O", 0.9876, 0.0698, 0.8322], ["O", 0.9842, 0.9959, 0.9275], ["Ta", 0.4527, 0.2718, 0.7353], ["Al", 0.6062, 0.0893, 0.5674], ["O", 0.8503, 0.3355, 0.697], ["O", 0.7361, 0.1795, 0.8264], ["O", 0.383, 0.8393, 0.8804], ["O", 0.285, 0.7862, 0.6498], ["O", 0.6481, 0.3974, 0.9444], ["O", 0.0727, 0.5677, 0.4569], ["Al", 0.7043, 0.3628, 0.694], ["O", 0.4529, 0.1593, 0.6874], ["O", 0.0855, 0.1575, 0.605], ["O", 0.6168, 0.4912, 0.6826], ["Al", 0.072, 0.3074, 0.9008], ["O", 0.4372, 0.6692, 0.7215], ["O", 0.4786, 0.7574, 0.9469], ["Al", 0.2106, 0.1934, 0.6327], ["O", 0.7109, 0.7493, 0.7946], ["O", 0.8961, 0.0068, 0.4593], ["Ta", 0.8161, 0.3657, 0.9371], ["Ta", 0.8389, 0.6796, 0.761], ["O", 0.6151, 0.2892, 0.7261], ["O", 0.1133, 0.1371, 0.4399], ["Al", 0.2707, 0.9378, 0.6651], ["Al", 0.3626, 0.4247, 0.6401], ["Ta", 0.3638, 0.4034, 0.4972], ["O", 0.1866, 0.8847, 0.9282], ["O", 0.6202, 0.6368, 0.4362], ["O", 0.9303, 0.3701, 0.8988], ["Al", 0.2835, 0.6945, 0.6033], ["O", 0.7418, 0.9963, 0.9475], ["O", 0.3931, 0.4454, 0.9635], ["Ta", 0.1394, 0.646, 0.5087], ["O", 0.2406, 0.6766, 0.8814], ["Al", 0.3063, 0.6436, 0.7518], ["Ta", 0.8631, 0.8673, 0.9268], ["Ta", 0.3025, 0.7764, 0.9277], ["Ta", 0.5659, 0.6144, 0.4967], ["O", 0.2112, 0.7571, 0.7349], ["Al", 0.6585, 0.2145, 0.868], ["O", 0.6422, 0.8041, 0.5796], ["O", 0.5635, 0.1084, 0.893], ["O", 0.5042, 0.3158, 0.4726], ["O", 0.8864, 0.3986, 0.4371], ["O", 0.7249, 0.0302, 0.5965], ["O", 0.8769, 0.3039, 0.9831], ["Ta", 0.0478, 0.0346, 0.5718], ["O", 0.5774, 0.3464, 0.8653], ["O", 0.1346, 0.9501, 0.6883], ["O", 0.9394, 0.7558, 0.8003], ["O", 0.3084, 0.6841, 0.8032], ["O", 0.1187, 0.1726, 0.883], ["O", 0.47, 0.1036, 0.756], ["O", 0.2784, 0.2524, 0.7499], ["O", 0.1701, 0.0734, 0.9826], ["Ta", 0.0807, 0.8488, 0.7276], ["O", 0.5132, 0.159, 0.6054], ["O", 0.9528, 0.0864, 0.5316], ["O", 0.6955, 0.068, 0.5186], ["O", 0.975, 0.7515, 0.9463], ["Al", 0.4129, 0.7681, 0.6805], ["O", 0.2488, 0.6465, 0.9605], ["O", 0.3776, 0.8836, 0.4366], ["Ta", 0.2878, 0.8186, 0.8355], ["O", 0.9432, 0.7536, 0.7222], ["O", 0.5698, 0.2288, 0.5424], ["O", 0.0757, 0.2338, 0.9486], ["O", 0.9479, 0.3157, 0.8151], ["O", 0.8248, 0.5239, 0.9575], ["O", 0.8706, 0.078, 0.6711], ["O", 0.3056, 0.0703, 0.9141], ["Ta", 0.1992, 0.3599, 0.7205], ["Al", 0.6245, 0.4567, 0.6299], ["O", 0.4922, 0.4126, 0.6089], ["Al", 0.4099, 0.1543, 0.8912], ["O", 0.1976, 0.978, 0.5561], ["O", 0.0982, 0.519, 0.8163], ["O", 0.3348, 0.9421, 0.805], ["O", 0.8203, 0.8689, 0.5309], ["O", 0.4029, 0.9202, 0.6936], ["Al", 0.6087, 0.6762, 0.9328], ["Al", 0.8381, 0.0112, 0.507], ["O", 0.4116, 0.169, 0.8378], ["O", 0.7213, 0.629, 0.5121], ["O", 0.2157, 0.7554, 0.4749], ["O", 0.6614, 0.3056, 0.6466], ["Al", 0.4392, 0.3298, 0.8362], ["O", 0.3778, 0.3811, 0.6923], ["O", 0.5644, 0.9724, 0.82], ["Ta", 0.8872, 0.1688, 0.8043], ["Ta", 0.976, 0.9007, 0.8247], ["Ta", 0.6752, 0.9076, 0.7874], ["O", 0.7136, 0.6609, 0.7256], ["O", 0.1913, 0.6826, 0.5604], ["O", 0.1301, 0.8595, 0.8439]]}, "structure_after_r2scan": {"lattice_angstrom": [[11.361, 0.0, 0.0], [0.0, 11.361, 0.0], [0.0, 0.0, 34.025]], "sites_fractional": [["Ge", 0.9988, 0.0319, 0.4205], ["Ge", 0.2181, 0.2274, 0.4167], ["Ge", 0.9951, 0.4919, 0.4175], ["Ge", 0.2615, 0.778, 0.424], ["Ge", 0.4745, 0.981, 0.4155], ["Ge", 0.7862, 0.2883, 0.4152], ["Ge", 0.5102, 0.5311, 0.4086], ["Ge", 0.7414, 0.7259, 0.4148], ["Ge", 0.1225, 0.3745, 0.3754], ["Ge", 0.3652, 0.123, 0.3764], ["Ge", 0.1132, 0.881, 0.3822], ["Ge", 0.3623, 0.6419, 0.3748], ["Ge", 0.6248, 0.3767, 0.3767], ["Ge", 0.8778, 0.1374, 0.3738], ["Ge", 0.6271, 0.8762, 0.3782], ["Ge", 0.8776, 0.6191, 0.3738], ["Ge", 0.0031, 0.254, 0.3317], ["Ge", 0.2432, 0.9949, 0.3352], ["Ge", 0.0014, 0.7524, 0.3353], ["Ge", 0.2496, 0.5002, 0.3344], ["Ge", 0.4974, 0.2478, 0.3354], ["Ge", 0.7507, 0.0027, 0.3351], ["Ge", 0.5018, 0.7552, 0.3338], ["Ge", 0.7492, 0.4977, 0.3329], ["Ge", 0.125, 0.125, 0.2922], ["Ge", 0.375, 0.375, 0.2922], ["Ge", 0.125, 0.625, 0.2922], ["Ge", 0.375, 0.875, 0.2922], ["Ge", 0.625, 0.125, 0.2922], ["Ge", 0.875, 0.375, 0.2922], ["Ge", 0.625, 0.625, 0.2922], ["Ge", 0.875, 0.875, 0.2922], ["Ge", 0.0, 0.0, 0.2504], ["Ge", 0.25, 0.25, 0.2504], ["Ge", 0.0, 0.5, 0.2504], ["Ge", 0.25, 0.75, 0.2504], ["Ge", 0.5, 0.0, 0.2504], ["Ge", 0.75, 0.25, 0.2504], ["Ge", 0.5, 0.5, 0.2504], ["Ge", 0.75, 0.75, 0.2504], ["Ge", 0.125, 0.375, 0.2087], ["Ge", 0.375, 0.125, 0.2087], ["Ge", 0.125, 0.875, 0.2087], ["Ge", 0.375, 0.625, 0.2087], ["Ge", 0.625, 0.375, 0.2087], ["Ge", 0.875, 0.125, 0.2087], ["Ge", 0.625, 0.875, 0.2087], ["Ge", 0.875, 0.625, 0.2087], ["Ge", 0.0, 0.25, 0.1669], ["Ge", 0.25, 0.0, 0.1669], ["Ge", 0.0, 0.75, 0.1669], ["Ge", 0.25, 0.5, 0.1669], ["Ge", 0.5, 0.25, 0.1669], ["Ge", 0.75, 0.0, 0.1669], ["Ge", 0.5, 0.75, 0.1669], ["Ge", 0.75, 0.5, 0.1669], ["Ge", 0.125, 0.125, 0.1252], ["Ge", 0.375, 0.375, 0.1252], ["Ge", 0.125, 0.625, 0.1252], ["Ge", 0.375, 0.875, 0.1252], ["Ge", 0.625, 0.125, 0.1252], ["Ge", 0.875, 0.375, 0.1252], ["Ge", 0.625, 0.625, 0.1252], ["Ge", 0.875, 0.875, 0.1252], ["Ge", 0.004, 0.9922, 0.0844], ["Ge", 0.2486, 0.2554, 0.0809], ["Ge", 0.0059, 0.4964, 0.0812], ["Ge", 0.2523, 0.741, 0.0842], ["Ge", 0.5017, 0.9995, 0.0846], ["Ge", 0.7576, 0.2471, 0.0814], ["Ge", 0.5065, 0.4955, 0.0829], ["Ge", 0.7471, 0.7517, 0.0834], ["Ge", 0.1353, 0.3844, 0.0328], ["Ge", 0.3779, 0.1226, 0.0436], ["Ge", 0.1207, 0.8576, 0.0439], ["Ge", 0.3836, 0.6243, 0.0425], ["Ge", 0.6346, 0.3775, 0.0391], ["Ge", 0.8877, 0.1139, 0.0411], ["Ge", 0.6205, 0.8765, 0.0409], ["Ge", 0.8747, 0.6259, 0.0438], ["Ge", 0.013, 0.2364, 0.9974], ["Ge", 0.2587, 0.977, 0.01], ["Ge", 0.9731, 0.762, 0.9991], ["Ge", 0.2839, 0.5148, 0.991], ["Ge", 0.5235, 0.2257, 0.0031], ["Ge", 0.754, 0.9931, 0.0018], ["Ge", 0.4723, 0.773, 0.9995], ["Ge", 0.7342, 0.5348, 0.0005], ["O", 0.0547, 0.9131, 0.7697], ["O", 0.387, 0.7864, 0.5823], ["O", 0.057, 0.3403, 0.7441], ["Al", 0.9927, 0.4089, 0.7844], ["O", 0.5032, 0.2246, 0.9513], ["O", 0.8859, 0.8505, 0.8714], ["Al", 0.5181, 0.8092, 0.5547], ["Ta", 0.4893, 0.3934, 0.919], ["Al", 0.5804, 0.6021, 0.7005], ["Al", 0.6726, 0.702, 0.6239], ["Al", 0.8449, 0.7093, 0.5041], ["O", 0.701, 0.5559, 0.6146], ["O", 0.6133, 0.9032, 0.7363], ["O", 0.487, 0.9634, 0.5557], ["O", 0.1567, 0.4158, 0.8907], ["Al", 0.4533, 0.2604, 0.5784], ["O", 0.3204, 0.2685, 0.6125], ["O", 0.2412, 0.4901, 0.7347], ["O", 0.7201, 0.7524, 0.9212], ["Al", 0.7979, 0.8641, 0.582], ["O", 0.341, 0.4342, 0.8345], ["O", 0.2917, 0.0154, 0.6247], ["O", 0.3206, 0.5413, 0.6262], ["O", 0.6399, 0.1191, 0.992], ["Al", 0.7615, 0.9722, 0.6477], ["O", 0.1642, 0.2441, 0.6719], ["Al", 0.4343, 0.0328, 0.8022], ["O", 0.7753, 0.8177, 0.6353], ["O", 0.4494, 0.5157, 0.4563], ["Ta", 0.6073, 0.171, 0.486], ["O", 0.553, 0.7003, 0.6593], ["O", 0.4719, 0.3164, 0.7824], ["Al", 0.89, 0.1661, 0.7005], ["O", 0.6201, 0.626, 0.9831], ["O", 0.3444, 0.8687, 0.9831], ["O", 0.8159, 0.9482, 0.7951], ["O", 0.2464, 0.4909, 0.5062], ["O", 0.8934, 0.128, 0.7494], ["O", 0.5119, 0.7349, 0.5098], ["O", 0.7439, 0.2179, 0.4594], ["O", 0.9552, 0.8982, 0.5923], ["O", 0.5188, 0.5524, 0.9053], ["Ta", 0.2091, 0.5104, 0.8507], ["O", 0.7382, 0.2072, 0.912], ["O", 0.3783, 0.2917, 0.8921], ["Al", 0.6353, 0.1136, 0.9383], ["O", 0.532, 0.0496, 0.4579], ["Al", 0.5152, 0.9989, 0.7082], ["O", 0.8812, 0.5064, 0.7688], ["O", 0.8229, 0.757, 0.4558], ["O", 0.9861, 0.6613, 0.5162], ["Al", 0.5691, 0.1544, 0.6505], ["O", 0.2812, 0.3026, 0.4562], ["O", 0.3616, 0.2845, 0.5368], ["Al", 0.3414, 0.9418, 0.5787], ["O", 0.6294, 0.0206, 0.6695], ["O", 0.501, 0.4819, 0.5253], ["Ta", 0.131, 0.0538, 0.9249], ["O", 0.8583, 0.8686, 0.9908], ["O", 0.9809, 0.0483, 0.8305], ["O", 0.977, 0.9831, 0.9273], ["Ta", 0.4541, 0.2481, 0.7327], ["Al", 0.6131, 0.0658, 0.5653], ["O", 0.8518, 0.3092, 0.6954], ["O", 0.7257, 0.1561, 0.826], ["O", 0.3741, 0.8232, 0.8781], ["O", 0.2845, 0.7629, 0.6474], ["O", 0.6435, 0.3926, 0.9407], ["O", 0.0772, 0.5492, 0.4553], ["Al", 0.7055, 0.3366, 0.6932], ["O", 0.454, 0.1347, 0.6851], ["O", 0.0913, 0.1318, 0.6024], ["O", 0.6164, 0.4639, 0.6817], ["Al", 0.065, 0.2961, 0.9004], ["O", 0.4336, 0.6455, 0.7191], ["O", 0.4704, 0.7469, 0.9466], ["Al", 0.2162, 0.1689, 0.6299], ["O", 0.7038, 0.7237, 0.7922], ["O", 0.8999, 0.99, 0.4567], ["Ta", 0.8098, 0.3552, 0.9359], ["Ta", 0.8352, 0.6565, 0.7582], ["O", 0.6183, 0.2585, 0.7247], ["O", 0.1151, 0.1265, 0.4378], ["Al", 0.2711, 0.9142, 0.6633], ["Al", 0.3674, 0.4002, 0.6375], ["Ta", 0.3717, 0.3844, 0.4951], ["O", 0.179, 0.87, 0.9267], ["O", 0.6231, 0.6252, 0.434], ["O", 0.924, 0.3597, 0.8978], ["Al", 0.2882, 0.6708, 0.6012], ["O", 0.7354, 0.9849, 0.9474], ["O", 0.3864, 0.4313, 0.9634], ["Ta", 0.1452, 0.6268, 0.5062], ["O", 0.2366, 0.6574, 0.8794], ["Al", 0.3012, 0.6211, 0.7491], ["Ta", 0.8545, 0.8541, 0.9266], ["Ta", 0.295, 0.7622, 0.9254], ["Ta", 0.5736, 0.5937, 0.4945], ["O", 0.2046, 0.734, 0.7333], ["Al", 0.6516, 0.1985, 0.8674], ["O", 0.6499, 0.7757, 0.578], ["O", 0.5556, 0.0946, 0.8932], ["O", 0.5128, 0.296, 0.471], ["O", 0.8829, 0.394, 0.4353], ["O", 0.7296, 0.0042, 0.5951], ["O", 0.8676, 0.2896, 0.9817], ["Ta", 0.0557, 0.0066, 0.57], ["O", 0.5701, 0.3298, 0.8635], ["O", 0.1358, 0.9301, 0.6865], ["O", 0.9289, 0.734, 0.7993], ["O", 0.3019, 0.6592, 0.8009], ["O", 0.1063, 0.1594, 0.8827], ["O", 0.4683, 0.0797, 0.7542], ["O", 0.2805, 0.2296, 0.7474], ["O", 0.1618, 0.0621, 0.9817], ["Ta", 0.077, 0.8291, 0.7254], ["O", 0.5186, 0.135, 0.6032], ["O", 0.9631, 0.0581, 0.5293], ["O", 0.7042, 0.0478, 0.5172], ["O", 0.9661, 0.7398, 0.9471], ["Al", 0.4132, 0.7434, 0.6776], ["O", 0.2437, 0.6351, 0.9598], ["O", 0.3792, 0.8742, 0.4358], ["Ta", 0.2809, 0.7961, 0.8328], ["O", 0.9388, 0.7344, 0.7206], ["O", 0.5754, 0.2063, 0.5408], ["O", 0.071, 0.2257, 0.9485], ["O", 0.9348, 0.2927, 0.8121], ["O", 0.8242, 0.511, 0.9582], ["O", 0.8726, 0.0501, 0.6699], ["O", 0.2974, 0.0557, 0.9128], ["Ta", 0.1994, 0.3353, 0.7178], ["Al", 0.6295, 0.4308, 0.6288], ["O", 0.4982, 0.3888, 0.6067], ["Al", 0.4018, 0.1362, 0.8887], ["O", 0.2057, 0.9499, 0.5544], ["O", 0.0924, 0.4919, 0.8135], ["O", 0.3256, 0.9216, 0.8026], ["O", 0.8253, 0.8466, 0.5294], ["O", 0.4039, 0.8948, 0.6915], ["Al", 0.5983, 0.6626, 0.9321], ["Al", 0.845, 0.9878, 0.5049], ["O", 0.4075, 0.1492, 0.8354], ["O", 0.7295, 0.6041, 0.5096], ["O", 0.2199, 0.7385, 0.4727], ["O", 0.6644, 0.2799, 0.6455], ["Al", 0.4369, 0.3103, 0.8329], ["O", 0.3813, 0.3569, 0.69], ["O", 0.5536, 0.9439, 0.8187], ["Ta", 0.8759, 0.144, 0.803], ["Ta", 0.9687, 0.8785, 0.8232], ["Ta", 0.6673, 0.8815, 0.7864], ["O", 0.7101, 0.6385, 0.723], ["O", 0.1977, 0.6616, 0.5582], ["O", 0.1235, 0.8357, 0.8415]]}, "definitions": "The barrier for holes is the channel's valence edge less the insulator's, and that for electrons is the insulator's conduction edge less the channel's. By our own rule, the glass's valence edge passes over one filled level for every 20 anions, which in oxides usually puts it 0.2 to 0.7 eV under the highest, and with nitrogen can put it further. Its conduction edge passes over up to as many empty levels that are spread over fewer than ten atoms.", "run_times": ["r²SCAN and HSE06 on the channel's crystal in our DFT code (8 atoms): 44 s on 16 vCPUs (Intel Xeon).", "melt, quench and vibrations of the glass with PET-MAD, 6 runs (110 atoms): 2,132 to 2,252 s each on 4 vCPUs (AMD EPYC).", "r²SCAN relaxation of the glass in our DFT code, 6 runs (110 atoms): 205 to 323 s each on 16 vCPUs (AMD EPYC, Intel Xeon).", "levels of the glass in our DFT code, once with HSE06 and twice with dielectric-dependent PBE0, 6 runs (110 atoms): 183 to 778 s each on 16 vCPUs (AMD EPYC, Intel Xeon).", "melt and quench of the insulator on the channel with PET-MAD, 10 runs (243 atoms): 1,032 to 1,824 s each on 16 vCPUs (AMD EPYC).", "r²SCAN relaxation of the stack in our DFT code, 10 runs (243 atoms): 218 to 941 s each on 16 vCPUs (AMD EPYC, Intel Xeon)."]}